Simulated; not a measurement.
{"molecule": "SbHMe2", "what": "The cross section and rate for the ionisation of hydridodimethylantimony by electrons, with its polarisability, in the gas", "formula": "C2H7Sb", "ligands": {"Me": "methyl"}, "about": "Each species is calculated as one molecule in vacuum, in its lowest form found. Molecules are chosen to fill series, and some have never been made.", "series": ["The ions of MHMe2, in the gas", "The ions of SbMe2X, in the gas", "The ions of SbHX2, in the gas", "The ions of SbH₃₋ₙMeₙ, in the gas", "The ions of SbHMeₙ, in the gas"], "method": {"structure": "The lowest form found of the neutral, a singlet, from starts that the learned potential OrbMol-v2 proposed. It was relaxed in ωB97X-D3(BJ), in PySCF.", "cross_section": "The binary-encounter-Bethe (BEB) model of Kim and Rudd (Phys. Rev. A 50, 3954), a formula with no fitted constant, on the binding and kinetic energies of Hartree–Fock orbitals from PySCF 2.15.1. Those are in def2-TZVP. The level with the largest share (94%) of the orbital that ωB97X-D3(BJ)'s ion lacks is moved to ωB97M-V's vertical ionisation energy, as is any that lies above that, and the others keep Hartree–Fock's energies, which are often too deep. The rates depend strongly on those levels, so they're rougher than the peak. It's the total over all the ions that a collision gives, but leaves out excitation followed by autoionisation. Orbitals of like energies are listed together. Atoms beyond Ne have that basis uncontracted, and SBKJC core potentials, after Huo and Kim (Chem. Phys. Lett. 319, 576). Ionisation from those cores is left out.", "on_G₀W₀'s_levels": "The same sum, on ωB97X-D3(BJ)'s orbitals in that basis, with their binding energies from PySCF's G₀W₀ (density-fitted, by analytic continuation), and with no level moved. Each estimates a band of the photoelectron spectrum, without spin–orbit coupling, though beyond about 20 eV a real band often breaks up into satellites. Levels that DFT puts deeper than 40 eV only keep DFT's energies, and are marked so. A level's make-up is Löwdin's, in the free atoms' orbitals.", "dipole_and_polarisability": "ωB97M-V without its VV10 term, in PySCF, with all electrons in x2c-TZVPPall and diffuse functions. The polarisability is the electronic part alone, from the dipole in small static fields."}, "checks_against_measurements": ["On 13 measured peak cross sections of main-group molecules (etchants, CO2 and halides of Si, Ga, Ge and Sn), BEB on Hartree–Fock's levels is off by a mean of 1.54 Å² (20.6%), and it misses the limits that were set beforehand (20% in values, 50% in their differences, and 85% of those with the right sign). Its mean signed error is -9.8%, and its largest is 3.71 Å². Its differences between related molecules are 38% off, and 10 of the 11 that are clearly not zero have the right sign. On those 13, BEB on G₀W₀'s levels is off by 22.7%, and misses the limits too. On 7 more (alcohols, oxides of nitrogen and C2H2), which are too few to judge, the two are off by 12.5% and 20.6%, or 16.1% and 19.5% with a rough value for SiMe4.", "The rates, and the cross sections away from the peak, aren't checked.", "On 240 measured photoelectron bands up to 20 eV, of 50 small closed-shell molecules with no metal (matched in order), G₀W₀ is off by a mean of 0.24 eV (1.6%) and at most 1.0 eV, which passes the limit of 3% that was set beforehand. On 58 measured first bands of closed shells, many with heavy atoms, G₀W₀ is off by a mean of 0.15 eV (1.3%) and at most 0.5 eV, which passes the limit of 3% that was set beforehand. Radicals' aren't checked.", "On 16 measured polarisabilities (of hydrides, halides, three metallocenes and OsO4), ωB97M-V is off by a mean of 0.31 Å³ (3.6%), which passes the limit of 6% that was set beforehand, as do its trends. It had no case like this one, so this counts as unchecked."], "vertical_ionisation_energy_eV": {"ωB97M-V": 8.73, "PBE0-D3(BJ)": 8.68, "r²SCAN-D4": 8.66, "B2GP-PLYP-D3(BJ)": 8.7, "CCSD(T)": 8.74}, "Hartree–Fock_orbitals_[binding_eV,kinetic_eV,electrons]": [[8.8, 14.8, 2, "moved to the ionisation energy"], [11.2, 24.5, 2], [11.8, 18.1, 2], [15.0, 26.2, 4], [15.5, 24.1, 4], [18.7, 13.8, 2], [25.1, 33.2, 2], [26.0, 29.1, 2], [305.3, 435.9, 4]], "BEB_cross_section_Å²": {"10 eV": 0.357, "12 eV": 1.01, "15 eV": 2.36, "20 eV": 5.03, "30 eV": 8.52, "50 eV": 10.9, "70 eV": 11.1, "100 eV": 10.4, "200 eV": 7.84, "500 eV": 4.42, "1000 eV": 2.63}, "its_peak": {"eV": 63, "Å²": 11.1}, "BEB_rate_coefficient_for_Maxwellian_electrons_m³_per_s": {"kT = 2 eV": {"value": 5.2e-16, "with_the_methods'_highest_and_lowest_ionisation_energies": [5.2e-16, 5.4e-16]}, "kT = 3 eV": {"value": 3.5e-15, "with_the_methods'_highest_and_lowest_ionisation_energies": [3.5e-15, 3.6e-15]}, "kT = 5 eV": {"value": 1.9e-14, "with_the_methods'_highest_and_lowest_ionisation_energies": [1.9e-14, 2e-14]}, "kT = 10 eV": {"value": 8.9e-14, "with_the_methods'_highest_and_lowest_ionisation_energies": [8.9e-14, 8.9e-14]}}, "on_G₀W₀'s_levels": {"G₀W₀_levels_[binding_eV,kinetic_eV,electrons,make-up]": [[8.9, 15.8, 2, "60% Sb 5p"], [10.8, 25.2, 2, "65% C 2p, 24% Sb 5p"], [11.3, 18.8, 2, "43% H 1s, 29% Sb 5p"], [14.1, 26.6, 4, "59% C 2p, 38% H 1s"], [14.6, 24.1, 4, "58% C 2p, 35% H 1s"], [17.1, 15.0, 2, "46% Sb 5s, 26% C 2p"], [22.2, 34.1, 2, "53% C 2s, 40% H 1s"], [22.8, 28.6, 2, "48% C 2s, 35% H 1s"], [279.3, 435.5, 4, "99% C 1s", "DFT's"]], "BEB_cross_section_Å²": {"10 eV": 0.296, "12 eV": 1.05, "15 eV": 2.59, "20 eV": 5.57, "30 eV": 9.36, "50 eV": 11.8, "70 eV": 12.0, "100 eV": 11.2, "200 eV": 8.39, "500 eV": 4.71, "1000 eV": 2.8}, "its_peak": {"eV": 62, "Å²": 12.0}, "BEB_rate_coefficient_for_Maxwellian_electrons_m³_per_s": {"kT = 2 eV": 5.2e-16, "kT = 3 eV": 3.7e-15, "kT = 5 eV": 2.1e-14, "kT = 10 eV": 9.7e-14}, "agreement": "Its first level, at 8.87 eV, is 1% above ωB97M-V's vertical ionisation energy without its spin–orbit shift. Its peak is 8% above that on Hartree–Fock's levels, and its rate at kT = 3 eV is 5% above theirs."}, "in_ωB97M-V": {"dipole_moment_D": 0.72, "mean_polarisability_Å³": 10.7}, "atoms_in_ωB97X-D3(BJ)_Å": "Sb 0.000 0.000 0.000; H 0.953 -1.374 0.344; C -1.316 -0.290 1.672; H -2.174 0.375 1.568; H -1.663 -1.322 1.713; H -0.797 -0.045 2.600; C -1.254 -1.026 -1.409; H -1.611 -1.968 -0.993; H -0.699 -1.223 -2.327; H -2.108 -0.391 -1.649", "run_times": ["ωB97X-D3(BJ) relaxations of a neutral species, with its vibrations, and its single points in four functionals and with spin–orbit coupling, and its ions at that structure, its Hartree–Fock orbitals and its dipole in small fields, in PySCF (10 atoms): 383 s on 4 vCPUs (AMD EPYC).", "ωB97X-D3(BJ) single points of a neutral and its cation, with the neutral's Hartree–Fock orbitals and G0W0 levels, in PySCF (10 atoms): 28 s on 4 vCPUs (AMD EPYC)."]}